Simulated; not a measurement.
{"material": "amorphous SiO₂/largely crystalline HfO₂ with an oxide layer of 75% Pb and 25% Cs", "family": "dipole layers between amorphous silica and largely crystalline hafnia", "design": {"dopant": "Cs", "codopant": "Pb", "share": 75}, "added_cations_1e14_per_cm2": {"Cs": 1.81, "Pb": 5.44}, "method": "Learned potentials made this structure. NEP89 quenched the two films, and PET-MAD relaxed them, and then, with every mass set to 25 u, melted the middle of the stack at 5000 K, held it at 3200 K for 4.5 ps, cooled it to 1400 K in 9 ps and then to 100 K, and relaxed it. r²SCAN at 500 eV (PAW, Γ point, dipole correction) then relaxed it for up to 12 steps, towards 0.12 eV/Å. Atoms tagged 0 stayed where the potentials put them, and those tagged 2 moved as one body. The undoped stacks' and crystalline oxides' values were calculated beforehand in the DFT code, with the same PAW files. A threshold shift is the vacuum step of a blank, which is the same stack with a layer of HfO₂, less this stack's.", "check_against_measurements": "This method missed its check: for six elements, differences between mean shifts were 0.32 V off, where 0.25 was allowed and predicting no change gives 0.44. That supports a large change's direction, and not its size. The other quantities are unchecked. No measured shift was compared for Cs. No measured shift was compared for Pb.", "limits": "There is no silicon channel, gate metal or fixed charge, and the layer was put at the interface by hand. The potentials have no explicit long-range electrostatics. PET-MAD's energies favour large dipoles more than r²SCAN's do, so it probably exaggerates differences between layers. The slab's free faces can set its gap. The melt's height is fixed by an assumed volume for each oxide, which the added thickness mostly repeats.", "note": "This is one small glass. Its step scatters from glass to glass by 0.6 to 1.2 V, depending on the layer, so only the mean of many is a prediction. A state's shares are as the DFT code divides it among the atoms, and another division would give other shares.", "zero_of_the_shifts": "The blank only adds HfO₂ to HfO₂, which should shift nothing, yet its vacuum step lies 0.26 ± 0.05 V from that of the stack with no layer, for an unknown cause. So the zero of these shifts is unsure by about that much, and those from the blank were mostly more negative than the measured ones.", "threshold_shift_of_all_cells_V": {"mean": -1.32, "standard_error": 0.08, "cells": 127, "mean_from_the_stack_with_no_layer": -1.052}, "r2SCAN": {"vacuum_step_hafnia_less_silica_eV": -0.119, "slab_gap_eV": 3.584, "highest_filled_state_shares": {"Si": 0.01, "O": 0.76, "Hf": 0.0, "Pb": 0.22, "Cs": 0.0}, "lowest_empty_state_shares": {"Si": 0.0, "O": 0.4, "Hf": 0.59, "Pb": 0.01, "Cs": 0.0}, "threshold_shift_V": -1.814, "largest_force_left_eV_per_angstrom": 0.185, "dopants": {"Cs": {"effective_coordination_number": 5.3, "oxygen_bond_angstrom": 3.105, "share_of_its_oxygens_on_Si": 0.69, "share_of_its_oxygens_on_Hf": 0.38}, "Pb": {"effective_coordination_number": 2.88, "oxygen_bond_angstrom": 2.268, "share_of_its_oxygens_on_Si": 0.75, "share_of_its_oxygens_on_Hf": 0.25}}, "Si_O_Si_bridges": 41, "oxygens_on_one_Si": 14, "O_O_bonds": 0}, "structure_from_the_learned_potentials": {"cell_angstrom": [10.5, 10.5, 30.0], "elements": "Si O O O O Si Si O O O Si O Si O O Si Si O Si Si O O O O O O O Si O O Si O O O O O O O Si O Si Si O O Si O Si O O O O Si O O O O Si O O O Si O O Si O O Si O O Si Si Si O Hf Hf O O O O O O O O Hf O Hf O O O O O Hf O Hf O Hf O O O O O Hf Hf O O Hf Hf O O O O O Hf Hf O O O O Hf Hf O O O O Hf Hf O O O O Hf Hf O O Hf Hf O Hf Hf O O O Hf O Pb O Pb Pb O O O Pb O O Cs O Cs Pb Pb", "tags": "000001011011011100101010101100101100001101100101011011011110000110100100221222121111112221212121122121112212111222111122122112111222222112212211111111111111111", "positions_angstrom": [[2.89, 8.423, 5.876], [7.888, 6.806, 6.224], [8.286, 2.009, 7.203], [9.665, 8.575, 5.728], [4.387, 8.602, 5.301], [9.006, 2.931, 11.627], [6.776, 9.222, 8.758], [4.197, 3.521, 9.734], [0.266, 5.676, 10.474], [8.072, 8.752, 7.894], [0.462, 9.909, 12.516], [6.803, 4.797, 16.263], [1.938, 3.24, 6.943], [7.26, 0.108, 9.441], [8.402, 6.736, 10.788], [9.182, 5.562, 10.065], [1.843, 8.073, 8.417], [3.144, 2.26, 6.464], [8.009, 5.126, 17.349], [1.388, 6.0, 6.418], [5.906, 1.961, 10.668], [4.971, 0.527, 5.711], [1.621, 8.723, 12.469], [1.742, 9.541, 5.519], [8.605, 4.08, 10.544], [8.966, 5.626, 8.413], [9.598, 9.352, 13.196], [3.651, 2.351, 16.394], [0.643, 9.047, 7.876], [0.4, 2.81, 6.639], [0.527, 1.256, 10.199], [2.182, 4.626, 6.18], [4.15, 8.595, 11.59], [0.794, 5.194, 13.103], [7.006, 9.18, 5.466], [5.868, 2.868, 6.155], [1.496, 6.551, 7.95], [10.315, 5.756, 6.121], [2.651, 8.038, 11.445], [6.15, 8.316, 9.937], [8.16, 8.385, 6.3], [6.96, 0.746, 10.898], [8.214, 1.494, 11.516], [10.125, 0.452, 6.248], [8.85, 5.644, 6.789], [2.16, 1.567, 10.129], [0.329, 9.528, 6.338], [2.182, 8.341, 9.92], [4.987, 1.571, 8.215], [10.493, 2.457, 11.155], [2.602, 6.451, 11.601], [9.874, 1.693, 7.22], [0.268, 10.347, 10.927], [6.298, 10.129, 11.84], [2.157, 7.042, 5.441], [6.383, 7.59, 12.596], [5.78, 8.588, 11.554], [2.15, 4.039, 11.112], [9.156, 6.208, 16.954], [5.635, 9.435, 7.631], [4.702, 1.822, 6.622], [6.578, 3.609, 8.517], [3.113, 8.473, 7.493], [1.381, 5.35, 11.638], [1.084, 0.61, 13.395], [1.97, 3.516, 8.528], [2.624, 3.128, 9.941], [10.328, 1.296, 8.705], [8.047, 4.34, 6.325], [5.478, 2.66, 9.304], [7.188, 3.207, 7.047], [5.518, 9.542, 6.018], [3.495, 2.216, 22.871], [10.495, 0.746, 24.264], [8.579, 7.949, 17.946], [6.991, 2.216, 22.876], [5.24, 4.703, 24.641], [5.246, 7.144, 24.692], [5.275, 8.719, 21.022], [5.247, 9.953, 24.638], [7.084, 1.337, 19.047], [6.278, 3.958, 18.991], [8.858, 6.035, 20.426], [3.613, 10.004, 20.544], [5.368, 0.71, 20.838], [0.117, 5.137, 20.626], [10.492, 4.744, 22.684], [10.489, 7.467, 22.879], [0.0, 9.995, 22.68], [8.553, 3.522, 20.922], [1.748, 9.95, 24.635], [5.302, 7.682, 19.126], [3.492, 4.744, 22.686], [3.431, 5.03, 20.652], [10.493, 2.218, 22.878], [7.072, 5.079, 20.505], [3.233, 1.318, 19.706], [3.493, 7.465, 22.882], [8.741, 4.703, 24.64], [8.704, 8.831, 21.087], [6.997, 7.463, 22.873], [1.779, 2.564, 19.047], [5.083, 4.67, 17.438], [1.802, 6.15, 20.395], [1.747, 1.892, 24.688], [3.496, 0.746, 24.263], [5.202, 2.258, 19.566], [8.739, 7.148, 24.699], [6.954, 8.872, 18.909], [4.034, 1.118, 15.422], [1.738, 9.266, 20.967], [3.499, 9.99, 22.681], [6.993, 5.997, 24.268], [8.741, 3.333, 23.166], [3.918, 3.927, 15.995], [3.905, 9.017, 18.85], [3.549, 3.955, 18.945], [2.908, 2.878, 13.47], [6.992, 0.748, 24.267], [8.743, 8.583, 23.164], [5.156, 3.575, 21.125], [1.741, 4.7, 24.64], [8.747, 9.956, 24.632], [5.218, 6.123, 20.468], [8.948, 2.356, 19.341], [1.742, 8.581, 23.164], [0.168, 3.835, 19.132], [0.256, 1.206, 19.264], [4.907, 2.204, 17.503], [5.241, 1.896, 24.694], [5.242, 3.335, 23.166], [5.246, 8.581, 23.165], [1.737, 7.142, 24.694], [6.994, 9.993, 22.683], [10.488, 5.996, 24.27], [7.126, 10.194, 20.557], [1.855, 3.572, 21.038], [1.744, 3.334, 23.164], [3.49, 5.995, 24.271], [7.17, 6.197, 18.442], [8.741, 1.896, 24.693], [6.994, 4.741, 22.685], [10.351, 9.89, 20.437], [8.822, 0.792, 20.735], [9.379, 0.136, 15.246], [8.841, 3.394, 13.149], [6.025, 0.198, 16.579], [8.507, 7.099, 12.973], [2.188, 2.281, 17.101], [8.543, 3.688, 17.827], [7.387, 1.302, 15.227], [0.947, 3.169, 14.17], [10.11, 8.828, 18.762], [4.46, 6.486, 17.71], [1.651, 6.494, 16.034], [8.289, 9.027, 16.383], [4.887, 6.132, 8.534], [6.835, 3.198, 14.275], [3.42, 0.874, 13.221]]}, "structure_after_r2SCAN": {"cell_angstrom": [10.5, 10.5, 30.0], "elements": "Si O O O O Si Si O O O Si O Si O O Si Si O Si Si O O O O O O O Si O O Si O O O O O O O Si O Si Si O O Si O Si O O O O Si O O O O Si O O O Si O O Si O O Si O O Si Si Si O Hf Hf O O O O O O O O Hf O Hf O O O O O Hf O Hf O Hf O O O O O Hf Hf O O Hf Hf O O O O O Hf Hf O O O O Hf Hf O O O O Hf Hf O O O O Hf Hf O O Hf Hf O Hf Hf O O O Hf O Pb O Pb Pb O O O Pb O O Cs O Cs Pb Pb", "tags": "000001011011011100101010101100101100001101100101011011011110000110100100221222121111112221212121122121112212111222111122122112111222222112212211111111111111111", "positions_angstrom": [[2.89, 8.423, 5.876], [7.888, 6.806, 6.224], [8.286, 2.009, 7.203], [9.665, 8.575, 5.728], [4.387, 8.602, 5.301], [9.102, 2.877, 11.628], [6.776, 9.222, 8.758], [4.191, 3.51, 9.711], [0.392, 5.47, 10.305], [8.072, 8.752, 7.894], [0.478, 9.776, 12.423], [7.203, 4.607, 15.92], [1.938, 3.24, 6.943], [7.254, 0.11, 9.445], [8.627, 6.726, 10.837], [9.268, 5.509, 10.056], [1.843, 8.073, 8.417], [3.144, 2.26, 6.464], [8.41, 4.897, 17.019], [1.388, 6.0, 6.418], [5.924, 1.982, 10.666], [4.971, 0.527, 5.711], [1.606, 8.568, 12.399], [1.742, 9.541, 5.519], [8.66, 4.043, 10.568], [8.966, 5.626, 8.413], [9.588, 9.252, 13.064], [3.91, 2.203, 16.014], [0.643, 9.047, 7.876], [0.4, 2.81, 6.639], [0.561, 1.178, 10.156], [2.182, 4.626, 6.18], [4.187, 8.516, 11.648], [0.691, 5.335, 12.968], [7.006, 9.18, 5.466], [5.868, 2.868, 6.155], [1.496, 6.551, 7.95], [10.315, 5.756, 6.121], [2.703, 7.945, 11.418], [6.181, 8.301, 9.946], [8.16, 8.385, 6.3], [6.96, 0.752, 10.904], [8.22, 1.489, 11.532], [10.125, 0.452, 6.248], [8.85, 5.644, 6.789], [2.184, 1.512, 10.03], [0.329, 9.528, 6.338], [2.266, 8.319, 9.899], [4.987, 1.571, 8.215], [10.548, 2.369, 11.113], [2.665, 6.344, 11.466], [9.874, 1.693, 7.22], [0.321, 10.244, 10.834], [6.265, 10.143, 11.828], [2.157, 7.042, 5.441], [6.485, 7.619, 12.613], [5.821, 8.577, 11.574], [2.219, 3.883, 11.228], [9.555, 5.997, 16.683], [5.635, 9.435, 7.631], [4.702, 1.822, 6.622], [6.578, 3.609, 8.517], [3.113, 8.473, 7.493], [1.423, 5.269, 11.57], [1.043, 0.463, 13.334], [1.97, 3.516, 8.528], [2.627, 3.084, 9.924], [10.328, 1.296, 8.705], [8.047, 4.34, 6.325], [5.486, 2.658, 9.301], [7.188, 3.207, 7.047], [5.518, 9.542, 6.018], [3.855, 2.001, 22.532], [10.854, 0.53, 23.925], [8.923, 7.731, 17.628], [7.35, 2.0, 22.536], [5.6, 4.488, 24.302], [5.606, 6.929, 24.353], [5.613, 8.493, 20.692], [5.606, 9.737, 24.298], [7.46, 1.131, 18.763], [6.655, 3.694, 18.625], [9.213, 5.795, 20.062], [3.954, 9.802, 20.224], [5.71, 0.48, 20.478], [0.482, 4.92, 20.285], [10.852, 4.528, 22.345], [10.849, 7.252, 22.54], [0.36, 9.779, 22.341], [8.901, 3.292, 20.595], [2.107, 9.734, 24.296], [5.67, 7.516, 18.827], [3.852, 4.529, 22.346], [3.812, 4.782, 20.31], [10.853, 2.003, 22.539], [7.432, 4.822, 20.164], [3.545, 1.102, 19.429], [3.853, 7.249, 22.542], [9.101, 4.488, 24.3], [9.068, 8.614, 20.738], [7.357, 7.248, 22.533], [2.123, 2.344, 18.744], [5.489, 4.566, 17.17], [2.179, 5.901, 19.952], [2.107, 1.676, 24.348], [3.856, 0.53, 23.923], [5.555, 1.999, 19.168], [9.099, 6.932, 24.36], [7.314, 8.66, 18.585], [4.219, 1.028, 14.924], [2.092, 9.02, 20.632], [3.859, 9.774, 22.341], [7.353, 5.782, 23.929], [9.101, 3.118, 22.827], [4.504, 3.703, 15.707], [4.235, 8.818, 18.516], [3.974, 3.732, 18.585], [2.428, 3.003, 14.147], [7.352, 0.532, 23.927], [9.102, 8.368, 22.824], [5.515, 3.332, 20.768], [2.1, 4.484, 24.301], [9.107, 9.741, 24.292], [5.576, 5.885, 20.093], [9.313, 2.122, 19.02], [2.102, 8.365, 22.824], [0.501, 3.591, 18.837], [0.623, 0.97, 18.937], [5.108, 1.711, 17.148], [5.601, 1.681, 24.355], [5.602, 3.12, 22.827], [5.606, 8.366, 22.826], [2.097, 6.927, 24.354], [7.353, 9.778, 22.344], [10.848, 5.78, 23.93], [7.494, 10.004, 20.222], [2.226, 3.366, 20.702], [2.104, 3.118, 22.825], [3.85, 5.78, 23.932], [7.51, 5.935, 18.096], [9.101, 1.681, 24.354], [7.354, 4.526, 22.345], [10.712, 9.672, 20.107], [9.202, 0.574, 20.427], [9.531, 0.063, 15.115], [9.031, 3.312, 13.168], [5.98, -0.142, 15.971], [8.612, 7.056, 13.052], [2.501, 2.16, 16.812], [8.924, 3.447, 17.477], [7.508, 1.121, 15.02], [0.556, 3.826, 14.63], [10.483, 8.622, 18.404], [4.843, 6.372, 17.36], [2.236, 7.513, 16.667], [8.637, 8.738, 16.044], [4.882, 6.139, 8.539], [6.897, 3.028, 14.128], [3.067, 1.408, 12.949]]}, "run_times": ["melt and quench of 2 cells with the learned potential PET-MAD, 64 runs (159 atoms): 3,173 to 6,071 s each on 4 vCPUs (AMD EPYC).", "r²SCAN relaxation, 127 runs (159 atoms): 117 to 1,198 s each on 16 vCPUs (AMD EPYC, Intel Xeon).", "HSE06 single point, 4 runs (159 atoms): 474 to 796 s each on 16 vCPUs (AMD EPYC, Intel Xeon)."]}